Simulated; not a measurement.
{"step": "Si–H → H in one of that atom's back bonds, in a cell of charge −1", "site": "a dangling bond on Si, backed by three C", "place": "0.8 Å into the 4H-SiC from interface 1, the Si face, (0001), of 4H-SiC under SiO₂", "stack": "SiO₂ on the polar faces of 4H-SiC", "series": ["H that leaves one passivated site, to end in a back bond (at H183, a dangling bond on Si, backed by three C) in a stack of SiO₂ on the polar faces of 4H-SiC, by the charge", "the step X–H → H in one of that atom's back bonds, in a cell of charge −1 (X is the site's own atom), at the dangling bonds in a stack of SiO₂ on the polar faces of 4H-SiC"], "model": "The clean cell has 282 atoms and is 11.1 × 11.1 Å in the plane. It repeats 15 Å of 4H-SiC and 11 Å of amorphous SiO₂, with no vacuum. In the plane the 4H-SiC has r²SCAN's lattice constant (a = 3.078 Å). The film is one small, fully bonded network of about 2.2 g/cm³, which stands in for the glass. Interface 1 has 11 Si–O bonds to the film, with one C adatom on three Si. Interface 2 has eight C–Si and three C–O bonds to the film. The cell is one of 48 networks that were annealed by switching bonds under a model of springs, with eight H atoms on chosen sorts of site. The learned potential PET-MAD relaxed the lowest, and r²SCAN chose among eight for a low energy, a clean gap, a small field in the channel and a usual density. The cell was aged until 47 anneals and pushes with PET-MAD proposed nothing that r²SCAN put 0.01 eV lower. r²SCAN then relaxed its atoms and its period. A real interface has many local structures, and this is only one.", "method": "Plane-wave PAW DFT in our DFT code, with waves that fade out about a cutoff of 510 eV and end at 561, the one k-point (¼, ¼, ¼) and 0.01 eV of Gaussian smearing. A model of springs sketched routes for this step, with its possible partners and the sides from which they meet. A learned potential followed those, and proposed 3 routes. The meta-GGA r²SCAN took a single point at each one's top, and relaxed the ends of each, with all atoms free in a fixed lattice. It ran a climbing-image nudged elastic band of five inner images on 3 of them, and the one with about the lowest top is given, with a preference for the named bonds and for low ends. The screened hybrid HSE06 then relaxed that route's ends and band again. The values in the double range-separated hybrid HISS are single points on HSE06's structures. A charge's periodic images are removed by this study's own solution of Komsa and Pasquarello's model for layered dielectrics. A band edge is the bulk's in the same functional, lined up by the potential in its layer. Every functional's start, top and end were solved with a search for lower electronic states. This is one step at one site of one model, and another mechanism can be lower. The energies have no vibrations, tunnelling or temperature.", "known_errors": "Against 10 measured activation energies of H₂'s reaction with dangling bonds and of the H's loss, with zero-point terms, HSE06 was 0.35 eV off on average (16% of their size). That missed our marks, but beat predicting no change between like cases. The others' mean misses were: HISS 0.36 eV (17%), r²SCAN 0.39 eV (18%). At the Si and Ge of a channel, its barriers counted from H₂ in the gas were on average 0.33 eV too low (21%), and its energies to free an H atom 0.48 eV too high (18%). Some of the measured barriers count from H₂ dissolved in the oxide, which could move that first error by 0.1 eV (6%) either way. Those are all in Si, SiGe, SiC or SiO₂, and no other material's, passivant's or step's energy was checked. This stack's HSE06 barrier for holes from 4H-SiC into amorphous SiO₂, at its (0001) face, is 0.64 eV (23%) under the median of 4 laboratories' measurements, which span 1.1 eV. This stack's HSE06 barrier for electrons from the valence edge of 4H-SiC into amorphous SiO₂, at its (0001) face, is 0.72 eV (12%) under one laboratory's measurement. In 162 cases drawn at random, a wider search from another seed found a top over 0.1 eV lower in r²SCAN for 11, by up to 1.05 eV (65% of its barrier). In 124 cases, VASP's r²SCAN barrier on the same structures differed by 0.01 eV on average (0.9%).", "notes": ["In HSE06 and r²SCAN H283 ends on C155 alone, and not midway in a bond.", "In HSE06, HISS and r²SCAN the start has an electron in the stack's own bands, or on atoms further from the site. Its energy then may depend on this thin cell, so no barrier or reaction energy uses it."], "conventions": "The reaction energy is the end's less the start's. Each is this route's own local minimum, with the reactants or the products side by side, and their lowest form can lie well under it. Atoms keep their numbers in the clean stack, but for added ones and the site's own H, which follow those, and z runs across the layers. Each near atom is given in one periodic image, so a bond may cross the cell's edge. An IAO charge is an atom's charge in our DFT code's intrinsic atomic orbitals. This thin cell's gap is wider than the bulk's, so it can hold a carrier on atoms that it would leave in a thick layer.", "bonds_in_HSE06": {"broken": ["C155–Si171", "Si171–H283"], "formed": ["C155–H283"]}, "reverse_barrier_eV": {"HSE06": 0.39, "HISS": 0.44, "r²SCAN": 0.32}, "eV over the neutral passivated site alone and an electron at the conduction edge of 4H-SiC": {"top": {"HSE06": 3.51, "HISS": 3.62, "r²SCAN": 3.47}, "end": {"HSE06": 3.12, "HISS": 3.17, "r²SCAN": 3.15}}, "paths": {"HSE06": {"distance_along_it_angstrom": [0.0, 0.44, 0.97, 1.47, 2.0, 2.41, 2.81], "uncorrected_energy_eV": [0.0, 0.13, 1.3, 2.5, 2.97, 2.67, 2.58], "lengths_angstrom": {"C155–Si171": [1.9, 1.9, 2.17, 2.63, 2.77, 2.85, 2.95], "C155–H283": [2.81, 2.6, 2.25, 2.03, 1.54, 1.16, 1.11], "Si171–H283": [1.46, 1.44, 1.42, 1.42, 1.53, 1.78, 1.87]}}, "r²SCAN": {"distance_along_it_angstrom": [0.0, 0.44, 0.97, 1.5, 2.01, 2.39, 2.76], "uncorrected_energy_eV": [0.0, 0.14, 1.24, 2.48, 2.89, 2.65, 2.57], "lengths_angstrom": {"C155–Si171": [1.9, 1.89, 2.16, 2.65, 2.78, 2.83, 2.94], "C155–H283": [2.81, 2.6, 2.24, 2.02, 1.54, 1.18, 1.11], "Si171–H283": [1.46, 1.44, 1.41, 1.43, 1.53, 1.75, 1.84]}}}, "hydrogen's_vibrations_in_r²SCAN": {"moving_atoms_with_all_others_held": ["H283"], "harmonic_modes_per_cm": {"start": [789, 852, 2350], "top": ["831i", 895, 1885], "end": [697, 888, 2575]}, "zero_point_energy_to_add_eV": {"barrier": {"H": -0.075, "D": -0.053}, "reverse_barrier": {"H": -0.086, "D": -0.061}, "reaction_energy": {"H": 0.011, "D": 0.007}}}, "rates": {"about": "Estimates as (kT/h) exp(−barrier/kT), with any zero-point term above, and with no entropy or tunnelling. They are for atoms that already lie as at that end, so the supply of a reactant isn't in them. A barrier under 0.15 eV has none, nor has a path with no top between its ends, or an end that is held or that lies over a dip. The isotope ratio is from the harmonic partition functions of the modes above. An error of 0.1 eV is a factor of 18 at 125 °C, and of 6 at 400 °C.", "reverse at 125 °C": {"log10_per_second": {"HSE06": 9.1, "HISS": 8.4, "r²SCAN": 10.0}, "spread_in_decades": 1.6, "rate_over_that_with_D_for_every_moving_H": 2.3}, "reverse at 400 °C": {"log10_per_second": {"HSE06": 10.9, "HISS": 10.5, "r²SCAN": 11.4}, "spread_in_decades": 0.9, "rate_over_that_with_D_for_every_moving_H": 1.8}}, "electrons_in_HSE06": {"gap of 4H-SiC, eV": 3.13, "start": {"iao_charges": {"H283": -0.11, "Si171": 0.9, "C155": -1.08}, "hirshfeld_spins": {"Si24": 0.02, "Si19": 0.02, "Si46": 0.02, "Si47": 0.02}}, "top": {"iao_charges": {"H283": 0.02, "Si171": 0.37, "C155": -1.08}, "hirshfeld_spins": {"Si171": 0.29, "C155": 0.15, "Si172": 0.06, "Si179": 0.05}, "localised orbitals over the valence edge of 4H-SiC": [{"eV": 1.73, "spin": "down", "filling": 1.0, "largest_shares": {"Si171": 0.32, "C155": 0.17, "H283": 0.1, "C153": 0.06}}, {"eV": 2.8, "spin": "up", "filling": 1.0, "largest_shares": {"Si171": 0.24, "C155": 0.17, "H283": 0.09, "Si172": 0.04}}]}, "end": {"iao_charges": {"H283": 0.14, "Si171": 0.16, "C155": -1.02}, "hirshfeld_spins": {"Si171": 0.34, "Si172": 0.08, "Si179": 0.07, "C155": 0.06}, "localised orbitals over the valence edge of 4H-SiC": [{"eV": 1.65, "spin": "down", "filling": 1.0, "largest_shares": {"Si171": 0.49, "C153": 0.1, "C156": 0.1}}, {"eV": 2.9, "spin": "up", "filling": 1.0, "largest_shares": {"Si171": 0.31, "H283": 0.08, "Si172": 0.06, "Si179": 0.05}}]}}, "ends_in_HSE06": {"start": [{"atom": "H283", "bonds_angstrom": {"Si171": 1.458}}, {"atom": "Si171", "bonds_angstrom": {"H283": 1.458, "C156": 1.882, "C153": 1.885, "C155": 1.9}, "bond_angles_degrees": [103.2, 107.3, 108.7, 112.2, 112.5, 112.8]}, {"atom": "C155", "bonds_angstrom": {"Si168": 1.875, "Si171": 1.9, "Si140": 1.907, "Si173": 1.908}, "bond_angles_degrees": [104.9, 106.1, 107.6, 110.7, 111.3, 115.9]}], "end": [{"atom": "H283", "bonds_angstrom": {"C155": 1.106}}, {"atom": "Si171", "bonds_angstrom": {"C153": 1.961, "C156": 1.995}, "bond_angles_degrees": [105.8]}, {"atom": "C155", "bonds_angstrom": {"H283": 1.106, "Si168": 1.848, "Si173": 1.858, "Si140": 1.863}, "bond_angles_degrees": [99.8, 102.4, 107.7, 113.3, 114.2, 117.1]}]}, "near_atoms_in_HSE06_angstrom": {"start": {"H283": [-0.94, 0.66, 0.92], "Si171": [-0.78, 0.59, -0.53], "C155": [0.58, -0.62, -1.06], "Si168": [0.04, -2.28, -0.38], "O226": [-0.21, -2.0, 1.24], "Si173": [2.35, -0.18, -0.5], "O264": [0.24, 0.27, 2.67], "C156": [-0.32, 2.32, -1.12], "C153": [-2.49, 0.05, -1.12], "O257": [2.59, -0.32, 1.13], "Si211": [0.2, -1.34, 2.67], "O241": [1.12, 2.46, 1.23], "Si140": [0.56, -0.63, -2.97], "Si174": [1.35, 2.74, -0.39], "C161": [2.72, 1.58, -1.01], "Si220": [0.87, 1.77, 2.69], "Si141": [-0.3, 2.32, -3.0], "Si138": [-2.46, 0.08, -3.02], "Si172": [-1.58, 3.56, -0.54], "C154": [1.38, -3.56, -0.95], "Si179": [-3.7, 1.33, -0.58], "C158": [3.62, -1.4, -1.15], "O225": [-1.53, 3.73, 1.11], "O277": [-3.76, 1.46, 1.06], "C127": [1.84, -1.87, -3.59]}, "top, those over 0.1 Å from the start": {"H283": [0.0, 0.0, 0.0], "Si171": [-1.17, 0.97, -0.12], "C155": [0.76, -0.76, -1.1], "O277": [-3.91, 1.45, 1.08]}, "end, those over 0.1 Å from the start": {"H283": [0.14, 0.01, -0.68], "Si171": [-1.25, 1.0, 0.06], "C155": [0.78, -0.77, -1.13], "Si173": [2.45, -0.22, -0.52], "O277": [-3.94, 1.45, 1.07]}}, "other_routes_in_r²SCAN": ["Its top lies 0.23 eV over the given one's.", "Its top lies 0.11 eV over the given one's."], "run_times": ["r²SCAN relaxation in our DFT code (282 atoms): 48 s on 16 vCPUs (AMD EPYC).", "r²SCAN single point with a search for lower states in our DFT code, 4 runs (282 atoms): 100 to 616 s each on 16 vCPUs (AMD EPYC, AMD EPYC 9R45, Intel Xeon).", "sketches of the reaction's routes from a model of springs: 3 s on 2 vCPUs (AMD EPYC).", "searches for saddles and their ends with a learned potential, and not DFT (282 atoms): 15 s on one shared H100.", "r²SCAN single point in our DFT code, 3 runs (282 atoms): 151 to 229 s each on 16 vCPUs (Intel Xeon).", "r²SCAN relaxation of a reaction's end in our DFT code, 6 runs (282 atoms): 128 to 591 s each on 16 vCPUs (AMD EPYC, Intel Xeon).", "r²SCAN elastic band in our DFT code, 3 runs (282 atoms): 1,562 to 4,918 s each on 16 vCPUs (AMD EPYC, Intel Xeon).", "HSE06 relaxation in our DFT code (282 atoms): 221 s on 16 vCPUs (AMD EPYC).", "HSE06 single point with a search for lower states in our DFT code (282 atoms): 29 s on one H200.", "HSE06 relaxation of a reaction's end in our DFT code, 2 runs (282 atoms): 791 to 1,450 s each on 16 vCPUs (Intel Xeon, Intel Xeon 6975P-C).", "HSE06 elastic band in our DFT code (282 atoms): 176 s on one H100.", "HSE06 single point with a search for lower states in our DFT code, 3 runs (282 atoms): 35 to 39 s each on one H100.", "HISS single point with a search for lower states in our DFT code, 3 runs (282 atoms): 45 to 55 s each on one H100.", "HISS single point with a search for lower states in our DFT code (282 atoms): 53 s on one H200.", "r²SCAN displacements of hydrogen in our DFT code, 3 runs (282 atoms): 330 to 724 s each on 16 vCPUs (AMD EPYC, Intel Xeon)."]}